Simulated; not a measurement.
{"formula": "CsPbScCl6", "space_group": "P312", "property": "refractive index and optical absorption", "method": {"name": "r²SCAN+rVV10 by independent particles, moved to HSE06's gap, without excitons, local fields, phonons or spin–orbit coupling", "program": "dft", "known_error": "In our tests on 54 crystals with direct gaps over 1.2 eV, it missed the refractive index measured below the gap by 3% on average, while Abbe numbers were about a quarter too high, and absorption near the edge was often only half the measured."}, "notes": ["If p, d or f levels of Pb form a band edge, spin–orbit coupling mixes them, which can shrink the spread between polarisations.", "The onsets share the error of HSE06's gap. In our tests on ten halides of Tl or Pb, HSE06 without spin–orbit coupling missed the measured gap by 0.3 eV on average, either way.", "In our tests on five halides of Tl or Pb, HSE06's gap with the coupling was 0.4 to 1.0 eV narrower than the measured one.", "Coordinates of k are in the reciprocal axes of the conventional cell.", "The remaining notes are on the crystal's structure and ground state.", "The gap of a halide in r²SCAN+rVV10 is typically 25 to 35% too narrow, by our tests.", "With spin–orbit coupling a gap in r²SCAN+rVV10 is usually too narrow, so it needn't be nearer the real one than the gap without."], "caution": "Some of these results are doubtful; see the notes after them.", "values": {"refractive_index_at_long_wavelengths": 1.73, "electronic_permittivity": 2.99, "refractive_index_at_589_nm": 1.77, "refractive_index_at_589_nm_by_polarisation": {"across c": 1.79, "along c": 1.73}, "birefringence_at_long_wavelengths": 0.051, "birefringence_at_589_nm": 0.06, "abbe_number": 27, "onset_of_direct_absorption_at_1_per_μm_eV": 5.01, "onset_above_band_gap_eV": 0.04, "onset_of_direct_absorption_at_10_per_μm_eV": 5.01, "direct_absorption_at_589_nm_per_μm": 0, "efficiency_of_an_ideal_solar_cell_0.5_μm_thick_by_direct_absorption_percent": 0.0}, "structure": {"cell": {"a": 7.099, "c": 7.287}, "sites": [["Cs", "1a", 0, 0, 0], ["Pb", "1d", "1/3", "2/3", 0.5], ["Sc", "1f", "2/3", "1/3", 0.5], ["Cl", "6l", 0.3917, 0.0399, 0.7018]], "relaxed_in": "r²SCAN+rVV10", "starting_structure": "a calculated one from the Alexandria database"}, "ground_state": {"method": "r²SCAN+rVV10", "program": "dft", "energy_above_hull_meV_per_atom": 65, "magnetic_order": "none"}, "notes_on_the_results": {"notes": ["Every transition is moved up by 0.98 eV, which makes the least direct gap 5.01 eV, as in HSE06. The band gap in HSE06 is 4.98 eV, and without phonons nothing is absorbed between the two.", "The transition across r²SCAN+rVV10's least direct gap, at a point near k = (0.37, 0.25, 0.37), is allowed: its Kane energy 2|p|²/m is 1.02 eV, as a mean over polarisations (1.5 across c and 0.00 along c). That is summed over the 2 transitions within about 0.03 eV of the lowest.", "Some polarisation reaches 1 per μm at 5.01 eV, but from 5.30 to 5.72 eV none does, and only at 5.74 eV do they all. By axis, it is first reached at 5.01 eV across c and 5.72 eV along c. In between, the strongest absorption falls back to 0.00 per μm, at 5.50 eV.", "Up to 12 eV, the mean ε₂, smoothed by 0.1 eV, has peaks of 4.4 at 6.8 eV and 5.8 at 7.9 eV.", "Spin–orbit coupling, which is left out, narrows the least direct gap by 0.48 eV, and may move the onsets by as much.", "A weaker band lies below the main absorption, and the onset at 1 per μm may be either's."]}, "run_times": {"this_property": ["HSE06 single point with band energies (9 atoms, 3×3×3 k-mesh, bands at 6 k-points): 23 s on 16 vCPUs (Intel Xeon).", "r²SCAN+rVV10 single point with independent-particle optics (9 atoms, 4×4×4 k-mesh, 98 bands, k·p interpolation between the k-points): 65 s on 4 vCPUs (Intel Xeon).", "r²SCAN+rVV10 single point with independent-particle optics (9 atoms, 4×4×4 k-mesh, 1 k-point for the optics, 31 empty bands): 40 s on 4 vCPUs (Intel Xeon).", "Together these used 13 vCPU-minutes."]}}